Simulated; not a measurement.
{"formula": "BiMnS2Br", "space_group": "C2/m", "property": "relaxed structure and formation energy", "method": {"name": "r²SCAN", "program": "dft", "known_error": "On compounds other than oxides and halides in our tests, it missed measured formation enthalpies by 0.06 eV per atom and volumes by 1.6% on average. Its competing phases and elements may have used any of our builds. Put on one zero, their energies agreed within 0.13 meV per atom in nine of ten, but about one magnetic run in fifty ended in another state."}, "notes": ["A learned potential took the relaxation's first steps, and DFT finished it. No distortion of lower symmetry was looked for, except any that an order of spins or orbitals brings, so the crystal may be unstable against one.", "The values with spin–orbit coupling rest on a further run, with no atom moved and the spins started along c. All the others leave it out. In our tests on four compounds of Pb, formation energies lay 0.12 eV per atom below measured enthalpies on average without the coupling, and 0.03 below with it.", "The hull is built from a list of measured and predicted phases of these elements, in the same method. Most of those were relaxed by a learned potential and then loosely by DFT, which in a few left the potential's cell as it was.", "In our tests the cohesive energies of 22 transition metals missed by 0.4 eV per atom on average, and a compound carries its elements' errors in proportion.", "Without spin–orbit coupling, which lowers free atoms of Tl, Pb, Bi and Po, the cohesive energy is too high.", "A label such as Mn1 counts that element's sites, in the structure's order.", "Our list of phases has no other structure of this formula, so none was compared.", "Its gap is called direct or indirect in the zone of the magnetic cell, which is twice as large as the crystal's primitive cell and folds its bands.", "Without spin–orbit coupling, the gap in r²SCAN of a compound of Pb, Bi or Po can be far wider than the real one, as it is in PbTe and Bi₂Te₃.", "With spin–orbit coupling a gap in r²SCAN is usually too narrow, so it needn't be nearer the real one than the gap without.", "r²SCAN can choose the wrong magnetic order, or give one to a crystal that really has none."], "structure": {"cell": {"a": 12.711, "b": 3.938, "c": 9.492, "beta": 91.71}, "sites": [["Bi", "4i", 0.287, 0, 0.1975], ["Mn", "2a", 0, 0, 0], ["Mn", "2c", 0, 0, 0.5], ["S", "4i", 0.0709, 0, 0.7552], ["S", "4i", 0.3629, 0, 0.9462], ["Br", "4i", 0.3652, 0, 0.5633]], "relaxed_in": "r²SCAN", "before_relaxation": {"source": "a calculated one from the Materials Project", "space_group": "C2/m", "cell": {"a": 12.768, "b": 3.943, "c": 9.528, "beta": 91.49}, "sites": [["Bi", "4i", 0.2855, 0, 0.1969], ["Mn", "2a", 0, 0, 0], ["Mn", "2c", 0, 0, 0.5], ["S", "4i", 0.0713, 0, 0.7547], ["S", "4i", 0.364, 0, 0.9465], ["Br", "4i", 0.3657, 0, 0.566]]}}, "values": {"formation_energy_eV_per_atom": -0.834, "energy_above_hull_meV_per_atom": 0, "cohesive_energy_eV_per_atom": 3.38, "band_gap_eV": 1.78, "gap_is_direct": false, "least_direct_gap_eV": 1.9, "density_g_per_cm3": 5.71, "volume_Å3_per_atom": 23.74, "magnetic_order": "antiferromagnetic", "kind_of_order_is_decided_in_this_method": true, "net_moment_μB_per_formula_unit": 0.0, "formation_energy_with_spin_orbit_eV_per_atom": -0.773, "band_gap_with_spin_orbit_eV": 1.22, "dimensions_of_bonding": 3, "is_polar": false, "nearest_neighbours_Å": {"Mn–S": 2.52, "Bi–S": 2.6, "Mn–Br": 2.69}, "neighbours": {"Bi": "5 S (1 at 2.60, 2 at 2.70 and 2 at 3.04 Å)", "Mn1": "6 S (2 at 2.52 and 4 at 2.67 Å) [MnS₆ octahedron, angles 85 to 95°]", "Mn2": "2 S at 2.56 Å and 4 Br at 2.69 Å [MnS₂Br₄ octahedron, angles 86 to 94°]", "S1": "2 Mn at 2.52 and 2.56 Å and 2 Bi at 2.70 Å", "S2": "3 Bi (1 at 2.60 and 2 at 3.04 Å) and 2 Mn at 2.67 Å", "Br": "2 Mn at 2.69 Å (94° apart)"}, "shortest_distances_of_other_pairs_Å": {"Bi–Mn": 3.88, "Bi–Bi": 3.94, "Mn–Mn": 3.94}, "lowest_mixture_of_other_formulas": [{"formula": "BiSBr", "space_group": "Pnma", "share_of_atoms": 0.6, "formation_energy_eV_per_atom": -0.639, "structure_is_from": "the Materials Project"}, {"formula": "MnS", "space_group": "F-43m", "share_of_atoms": 0.4, "formation_energy_eV_per_atom": -1.12, "structure_is_from": "the Materials Project"}], "energy_above_that_mixture_meV_per_atom": -3}, "notes_on_the_results": {"notes": ["Through its 5 S, Bi shares edges with 4 Bi and 3 Mn, and corners with 4 Mn. Through its 6 S, Mn1 shares edges with 6 Bi and 2 Mn, and corners with 4 Bi and 2 Mn (Mn–S–Mn 138°). Through its 2 S and 4 Br, Mn2 shares edges with 2 Mn, and corners with 4 Bi and 2 Mn (Mn–S–Mn 138°).", "The strongest bonds, judged by their lengths, form a three-dimensional network, which would be layers without the Bi–S bonds of 3.04 Å or more.", "The formation energy is relative to rhombohedral Bi, antiferromagnetic δ-Mn (lower in r²SCAN than its usual form), orthorhombic S₈ and solid Br₂.", "The MnS in the mixture lies 45 meV per atom below its usual form, which is in space group Fm-3m (COD 9008675).", "The relaxed crystal is itself among the listed phases, one from the Materials Project, and the Materials Project or the COD lists a sample in its space group."]}, "run_times": {"relaxation_and_ground_state": ["r²SCAN single point, 8 runs (spin-polarised): from 10 s (10 atoms, 40 k-points, light settings) to 19 s (20 atoms, 20 k-points, light settings) on 4 vCPUs, summing to 1.7 min.", "r²SCAN single point, 6 runs (spin-polarised, light settings): from 7 s (20 atoms, 24 k-points) to 13 s (40 atoms, 12 k-points) on 16 vCPUs (AMD EPYC), summing to 57 s.", "r²SCAN relaxation, 3 runs (spin-polarised): from 9 s (10 atoms, 40 k-points, 8 steps) to 42 s (20 atoms, 80 k-points, 6 steps) on 16 vCPUs (AMD EPYC), summing to 61 s.", "r²SCAN single point with band energies, 3 runs (20 atoms, spin-polarised): from 11 s (18 k-points, bands at 14 k-points) to 26 s (80 k-points, bands at 109 k-points) on 16 vCPUs (AMD EPYC), summing to 60 s.", "r²SCAN+SOC single point with band energies, 2 runs (20 atoms, 18 k-points): 2.2 min (bands at 14 k-points) and 33 min (with a search for the band edges over many further k-points) on 16 vCPUs (AMD EPYC).", "Together these used 10 vCPU-hours."]}}